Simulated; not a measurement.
{"formula": "Ti5C4N", "space_group": "Immm", "property": "vacancy", "of": {"defect": "Ti vacancy", "site": ["Ti", "4i", 0, 0, 0.3991], "charge": 0}, "method": {"name": "r²SCAN supercell, relaxed in a fixed cell", "program": "dft", "known_error": "In 25 pure metals the vacancy's energy was 0.3 eV from the measured one on average and up to 1.1 eV off; no alloy or metallic compound was checked, and of magnetic compounds only two oxides, whose O vacancies were 0.3 and 0.9 eV too high."}, "notes": ["It is in a supercell of 80 atoms that repeats every 10.1 Å.", "In the compound the chemical potential of Ti is at most its element's, and wherever it is lower, the vacancy costs less by as much.", "An element's sites are numbered in the order in which the structure lists them."], "values": {"formation_energy_with_its_atom_put_in_its_element_eV": 7.05, "the_same_with_no_atom_moved_eV": 8.14, "may_be_far_lower_in_a_larger_supercell": true, "element_as": "ω-Ti (space group P6/mmm, lower in r²SCAN than its usual form)", "change_of_net_moment_muB": 0.0}, "structure": {"cell": {"a": 3.045, "b": 4.307, "c": 15.236}, "sites": [["Ti", "2a", 0, 0, 0], ["Ti", "4i", 0, 0, 0.1999], ["Ti", "4i", 0, 0, 0.3991], ["C", "4j", 0.5, 0, 0.0992], ["C", "4j", 0.5, 0, 0.3014], ["N", "2d", 0.5, 0, 0.5]], "relaxed_in": "r²SCAN", "starting_structure": "a calculated one from the Alexandria database"}, "ground_state": {"method": "r²SCAN", "program": "dft", "energy_above_hull_meV_per_atom": 0, "magnetic_order": "none"}, "notes_on_the_results": {"notes": ["Of the sites that DFT relaxed, the cheapest is Ti3.", "Relaxing moves the nearest atoms: 4 C by between 0.93 Å inwards and 0.07 Å outwards; 2 N by 0.11 Å outwards. That counts only the distance from the site, and the whole move is up to 1.98 Å. The distances that shorten by 0.4 Å or more, to under 3.6 Å, are 1 C–Ti from 3.73 to 2.18 Å, 2 C–C from 3.04 to 1.41 Å, 2 C–Ti from 4.80 to 3.10 Å, 2 C–Ti from 3.72 to 3.27 Å, 2 C–C from 3.05 to 2.62 Å, 1 C–N from 4.29 to 2.97 Å and 1 more, which may include new bonds.", "A learned potential (PET-OMat) gave DFT its first guesses. It also pushed the atoms around this vacancy to look for other minima, and the lowest that it reached in that way led DFT to the form that counts. Such a search can miss a still lower one. Three further starting structures for DFT had two opposite C inside the vacancy as a dimer, which published calculations find lowest in rock-salt carbides of Ti, Zr, Hf and V, though not of Nb or Ta (Smirnova et al., arXiv:2310.04841). Those gave no lower form. In our tests on two such carbides, the dimer fell by 1.6 and 1.9 eV against the symmetric vacancy between supercells of 64 and 216 atoms. So a lone vacancy may cost less than it does here, and dimers in unlike supercells can't be compared closely. Also relaxed: Ti3 from its first guess, 0.33 eV higher (its largest move is N's 0.11 Å); Ti1, 0.40 eV higher (its largest move is N's 0.13 Å); Ti2 from a starting structure with a dimer, 0.43 eV higher (its largest move is C's 2.28 Å and its shortest new contact is C–C at 1.49 Å); Ti2 from a starting structure with a dimer, 0.50 eV higher; Ti2 from a starting structure with a dimer, 0.62 eV higher; Ti2 from its first guess, 1.38 eV higher. That comparison is only on the relaxation's coarser k-points."]}, "run_times": {"this_property": ["The learned potential PET-OMat, relaxations of a supercell with a vacancy (79 atoms, 3 defect positions): 36 s on 16 vCPUs (AMD EPYC).", "r²SCAN relaxation in a fixed cell, 8 runs (3×3×3 k-mesh): from 30 s (79 atoms, 4 steps) to 92 s (79 atoms, 6 steps) on 16 vCPUs (AMD EPYC), summing to 8.3 min.", "r²SCAN single point, 19 runs: from 21 s (79 atoms, 3×3×3 k-mesh) to 4.6 min (79 atoms, 168 k-points) on 16 vCPUs (AMD EPYC), summing to 26 min.", "r²SCAN single point (10 atoms, 216 k-points): 9 s on 4 vCPUs (AMD EPYC).", "Together these used 9.2 vCPU-hours.", "Its runs, timed or not, include those on the perfect crystal, but not any shared ones behind its element's energy."]}}